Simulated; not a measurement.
{"formula": "FePdAs", "space_group": "P2_1/m", "property": "magnetic moments under pressure", "method": {"name": "r²SCAN, from cells of slightly less and more volume with the shape and atoms relaxed, at 0 K", "program": "dft", "known_error": "In our tests of r²SCAN on three strongly magnetic metals, the net moment's fall with pressure was within 12% of the measured one in two of them, but three times too small in YFe₂, and in 29 crystals whose d ln m/d ln V was 1 or more, another meta-GGA found no magnetic order in half, and typically differed by a factor of two in the rest."}, "notes": ["The remaining notes are on the crystal's structure and ground state.", "r²SCAN puts the magnetic metals Cr, Fe and Co too low in energy beside many of their compounds, so one that has been made can seem unstable, most of all where that element is among its competing phases.", "In square sheets of Fe in tetrahedra, r²SCAN gives moments that are too large, and often a gap. Real crystals with such sheets are mostly metals, with smaller moments or, as in FeSe and LiFeAs, no magnetic order.", "r²SCAN can give a metal moments that are too large, or that the real one lacks, and can choose the wrong order."], "caution": "The crystal's structure or ground state is in some doubt; see the notes after the results.", "structure": {"cell": {"a": 3.841, "b": 3.681, "c": 6.251, "beta": 96.36}, "sites": [["Fe", "2e", 0.2229, 0.25, 0.0008], ["Pd", "2e", 0.6982, 0.25, 0.6603], ["As", "2e", 0.761, 0.25, 0.2595]], "relaxed_in": "r²SCAN", "starting_structure": "a calculated one from the Alexandria database"}, "values": {"log_moment_slope_with_log_volume": 1.01, "hydrostatic_bulk_modulus_GPa": 126}, "ground_state": {"method": "r²SCAN", "program": "dft", "energy_above_hull_meV_per_atom": 51, "magnetic_order": "antiferromagnetic"}, "notes_on_the_results": {"notes": ["With 2% less and more volume (steps of 0.02 in ln V), and the shape and atoms relaxed, in the same magnetic order, the pressure changes by +2.65 and −2.39 GPa, which is a bulk modulus of 126 GPa. Each 1% of volume changes a by 0.30%, b by 0.41% and c by 0.26%, and the angles too.", "The integral of the spin density's size, which is 1.01 μB per atom, changes by −2.07% when squeezed and by +1.96% when stretched, so d ln m/d ln V is 1.01.", "The remaining notes are on the crystal's structure and ground state.", "The crystal's relaxation began in space group P4/nmm with 6 atoms in the primitive cell, and didn't keep that symmetry.", "Another structure of this formula, one built by analogy in space group P-62m, lies 9 meV per atom below the crystal.", "Against the structure on which the magnetic orders were first compared, the lowest one's relaxation strains the crystal by up to 6.0% and shifts atoms by up to 0.24 Å."]}, "run_times": {"this_property": ["r²SCAN relaxation in a fixed cell, 9 runs (12 atoms, 528 k-points, spin-polarised): from 27 s (1 step) to 61 s (5 steps) on 16 vCPUs (AMD EPYC), summing to 7.0 min."]}}